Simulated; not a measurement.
{"formula": "AgIn2Te3At", "space_group": "Cm", "property": "refractive index and optical absorption", "method": {"name": "r²SCAN with spin–orbit coupling, by independent particles, with the shift that would give HSE06's gap without the coupling, and without excitons, local fields or phonons", "program": "dft", "known_error": "In our tests it missed 15 measured gaps of compounds of Tl, Pb or Bi by 0.4 eV on average, mostly too low, and eight refractive indices were 4% too high."}, "notes": ["Each transition is smeared by 0.1 eV, which limits how well an onset is placed.", "The remaining notes are on the crystal's structure and ground state.", "Nearly all the compounds of At from which the hull is built are copies of like elements' compounds, so a missing competing phase is likelier than usual.", "Spin–orbit coupling, left out unless a result names it, is strong in At. In our r²SCAN tests it raised four astatides' formation energies by 0.2 eV per At atom, lowered KAtF₄'s by as much, and narrowed the astatides' gaps by up to 0.9 eV.", "r²SCAN+rVV10 puts Cu's and Ag's filled d levels too high, so such a compound's gap is typically 0.6 to 1.1 eV too narrow, and can close.", "With spin–orbit coupling a gap in r²SCAN+rVV10 is usually too narrow, so it needn't be nearer the real one than the gap without."], "caution": "Some of these results are doubtful; see the notes after them.", "structure": {"cell": {"a": 14.756, "b": 4.445, "c": 7.917, "beta": 100.05}, "sites": [["Ag", "2a", 0, 0, 0], ["In", "2a", 0.2569, 0, 0.7133], ["In", "2a", 0.5013, 0, 0.4762], ["Te", "2a", 0.4479, 0, 0.7986], ["Te", "2a", 0.6956, 0, 0.4993], ["Te", "2a", 0.9251, 0, 0.2906], ["At", "2a", 0.203, 0, 0.0417]], "relaxed_in": "r²SCAN+rVV10", "starting_structure": "a guess, made by putting other elements into another crystal's structure, with its cell estimated from like compounds, by learned potentials and a fit to DFT's volumes"}, "values": {"refractive_index_at_long_wavelengths": 2.87, "electronic_permittivity": 8.26, "refractive_index_at_589_nm": 3.39, "refractive_index_at_589_nm_by_polarisation": {"along b": 3.16, "at 41° from c": 3.41, "at 31° from a": 3.6}, "birefringence_at_long_wavelengths": 0.106, "birefringence_at_589_nm": 0.44, "abbe_number": null, "onset_of_direct_absorption_at_1_per_μm_eV": 1.09, "onset_above_band_gap_eV": 0.15, "onset_of_direct_absorption_at_10_per_μm_eV": 2.04, "direct_absorption_at_589_nm_per_μm": 12, "efficiency_of_an_ideal_solar_cell_0.5_μm_thick_by_direct_absorption_percent": 26.7}, "ground_state": {"method": "r²SCAN+rVV10", "program": "dft", "energy_above_hull_meV_per_atom": 17, "magnetic_order": "none"}, "notes_on_the_results": {"notes": ["Every transition is moved up by 0.40 eV, which without the coupling would make the least direct gap 1.10 eV, as in HSE06. The coupling narrows r²SCAN's least direct gap by 0.15 eV, to 0.55 eV, which the shift makes 0.95 eV. It narrows r²SCAN's band gap by 0.15 eV, and the same change turns the 1.10 eV in HSE06 into 0.94 eV.", "The polarisations' onsets lie close together: their spread, from where one reaches 1 per μm to where all do, is 0.05 eV.", "Up to 8 eV, the mean ε₂, smoothed by 0.1 eV, has a peak of 9.5 at 4.5 eV.", "Light of 589 nm lies above the direct gap, so the index there is the real part of a complex one, which we haven't tested and which can change fast with the wavelength. The mean index doesn't rise from 656 nm to 486, where it is 3.32 and 3.11, so it has no Abbe number.", "Sunlight (AM1.5G) offers 51.2 mA/cm² above the band gap of 0.94 eV, of which a film 500 nm thick on a mirror, with no reflection at its front, absorbs 44.4. With only the radiative loss of a perfect absorber with that gap, a film's efficiency would be 26.7%.", "Without the coupling, by the same functional and shift, absorption would reach 1 per μm at 1.37 eV, which is 0.27 eV above its band gap of 1.10 eV; the spread between polarisations would be 0.24 eV; at 589 nm the absorption would be 6.2 per μm and the index 3.28; a film's efficiency would be 25.8%.", "The coupling could be strong enough here to have inverted the bands, which this crystal's symmetry wouldn't show. If it has, this isn't an ordinary insulator's spectrum."]}, "run_times": {"this_property": ["r²SCAN single point, 2 runs (7 atoms): 15 s (36 k-points) and 43 s (160 k-points) on 4 vCPUs (Intel Xeon).", "r²SCAN single point with band energies (7 atoms, 96 k-points, bands at 141 k-points): 35 s on 16 vCPUs (Intel Xeon).", "r²SCAN single point with band energies (7 atoms, 96 k-points, bands at 5 k-points): 35 s on 4 vCPUs (Intel Xeon).", "HSE06 single point with band energies (7 atoms, 72 k-points, bands at 2 k-points): 87 s on 16 vCPUs (Intel Xeon).", "HSE06 single point (7 atoms, 72 k-points): 56 s on 16 vCPUs (Intel Xeon).", "r²SCAN+SOC single point with band energies (7 atoms, 72 k-points, with a search for the band edges over many further k-points): 5.8 min on 16 vCPUs (Intel Xeon).", "r²SCAN+SOC ground state and band symmetries (7 atoms, 144 k-points): 77 s on 16 vCPUs (Intel Xeon).", "r²SCAN+SOC single point with independent-particle optics (7 atoms, 225 k-points, 1,800-point k-mesh for the optics, 88 empty bands): 28 min on 32 vCPUs (Intel Xeon).", "r²SCAN single point with independent-particle optics (7 atoms, 225 k-points, 1,800-point k-mesh for the optics, 44 empty bands): 5.6 min on 16 vCPUs (Intel Xeon).", "r²SCAN single point with independent-particle optics (7 atoms, 128 k-points, 44 empty bands, k·p interpolation between the k-points): 21 min on 4 vCPUs (Intel Xeon).", "Together these used 20 vCPU-hours."]}}